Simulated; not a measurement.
{"material": "Au₁₀In₃ with Bi on 3 of 6 In sites", "family": "alloyed compounds of solder joints and wire bonds", "design": {"compound": "Au10In3", "pad_additive": "none", "pad_percent": 20, "solder_additive": "Bi", "solder_percent": 50}, "formula": "Au20In3Bi3", "started_from": "a measured structure of the plain compound (Zeitschrift für Metallkunde 73, 463, 1982; Crystallography Open Database 1510356)", "space_group_of_that_start": "P6_3/m", "method": "r²SCAN, at 0 K, with the cell and atoms relaxed and without spin–orbit coupling", "check_against_measurements": {"summary": "For plain compounds the change of volume passed its check against diffraction, where differences between two missed by 1.6 percentage points (root mean square, 106 crystals), or 2.1 for those of Fe and Co (19). So did an additive's effect on it in alloys without Fe or Co, missing by 0.8 in 10 series. The heat was compared with calorimetry on 52 crystals, and on 11 additions, whose effects it missed by 3.7 kJ for each mole of atoms, against a bar of 2.5, and the energy above rivals is unchecked.", "properties": {"change of volume": {"bar": "missed, with an error in an additive's effect of 1.01 percentage points in alloys with Fe or Co, the only ones that missed, against a bar of 1 and 1.7 for predicting no change", "least_change_taken_as_resolved": "2.2 percentage points"}, "heat of reaction": {"bar": "missed, with an error in a change of 11 kJ for each mole of atoms, against a bar of 8 and 27 for predicting no change", "least_change_taken_as_resolved": "11.1 kJ/mol of atoms"}}}, "warnings": "The compound is in the lowest of the ordered structures that were tried, which isn't always the one that is known, and it may form only when hot or under pressure. Most measured compounds of Cu, Ni, Fe and Co give out more heat than is calculated, so a positive heat needn't mean that one doesn't form. The rivals are the elements and a list of binary compounds, calculated in the same way, with no solid solutions or ternary compounds. Phonons aren't tested.", "volume_change_on_forming_from_the_solid_elements_percent": -4.88, "heat_of_formation_kJ_per_mole_of_atoms": -4.19, "energy_above_its_rivals_kJ_per_mole_of_atoms": 2.17, "rivals_lowest_mixture_by_shares_of_the_atoms": {"Au": 0.385, "Bi": 0.115, "Au10In3": 0.5}, "largest_move_of_an_atom_on_relaxing_angstrom": 0.65, "largest_strain_of_the_cells_shape_percent": 9.0, "passes_the_test_of_stability": false, "test_of_stability": "On relaxing, no atom moves by over 0.6 Å and the cell's shape strains by at most 12%. The crystal also lies at most 5 kJ for each mole of atoms above its rivals, or, if the compound without additives already lies above its own rivals, at most 5 kJ more than that.", "volume_cubic_angstrom_per_atom": 19.762, "density_g_per_cm3": 15.87, "structure_before_relaxing": {"cell_angstrom": [[10.9353, 0.0, 0.0], [0.0, 4.966, 0.0], [-5.4676, 0.0, 9.4702]], "symbols": ["Au", "Au", "Au", "Au", "Au", "Au", "Au", "Au", "Au", "Au", "Au", "Au", "Au", "Au", "Au", "Au", "Au", "Au", "Au", "Au", "Bi", "In", "Bi", "In", "Bi", "In"], "fractional_positions": [[0.66667, 0.5, 0.33333], [0.33333, 0.0, 0.66667], [0.5893, 0.5, 0.0236], [0.4107, 0.0, 0.9764], [0.5657, 0.0, 0.5893], [0.4343, 0.5, 0.4107], [0.9764, 0.5, 0.5657], [0.0236, 0.0, 0.4343], [0.1269, 0.5, 0.1774], [0.8731, 0.0, 0.8226], [0.9495, 0.0, 0.1269], [0.0505, 0.5, 0.8731], [0.8226, 0.5, 0.9495], [0.1774, 0.0, 0.0505], [0.207, 0.5, 0.4862], [0.793, 0.0, 0.5138], [0.7208, 0.0, 0.207], [0.2792, 0.5, 0.793], [0.5138, 0.5, 0.7208], [0.4862, 0.0, 0.2792], [0.364, 0.5, 0.105], [0.636, 0.0, 0.895], [0.259, 0.0, 0.364], [0.741, 0.5, 0.636], [0.895, 0.5, 0.259], [0.105, 0.0, 0.741]]}, "structure_after_relaxing": {"cell_angstrom": [[11.02, 0.0, 0.1084], [0.0, 4.5247, -0.0], [-5.4141, -0.0, 10.2515]], "symbols": ["Au", "Au", "Au", "Au", "Au", "Au", "Au", "Au", "Au", "Au", "Au", "Au", "Au", "Au", "Au", "Au", "Au", "Au", "Au", "Au", "Bi", "In", "Bi", "In", "Bi", "In"], "fractional_positions": [[0.68126, 0.5, 0.33319], [0.36416, -0.0, 0.67268], [0.56702, 0.5, 0.02639], [0.38905, -0.0, 0.96859], [0.5991, -0.0, 0.5937], [0.45027, 0.5, 0.42657], [1.00703, 0.5, 0.60017], [0.07349, -0.0, 0.48826], [0.07252, 0.5, 0.12181], [0.84765, -0.0, 0.82948], [0.90986, -0.0, 0.11505], [0.01048, 0.5, 0.8502], [0.78308, 0.5, 0.94291], [0.14149, -0.0, 0.01533], [0.2377, 0.5, 0.5081], [0.81668, -0.0, 0.4891], [0.68523, -0.0, 0.18437], [0.30356, 0.5, 0.78994], [0.53106, 0.5, 0.70332], [0.51828, -0.0, 0.31664], [0.35178, 0.5, 0.12808], [0.6154, -0.0, 0.89771], [0.2379, -0.0, 0.32675], [0.7587, 0.5, 0.62081], [0.92835, 0.5, 0.28907], [0.11874, -0.0, 0.76159]]}, "additives_sites": "One ordered arrangement, the lowest that the learned potential PET-MAD found on relaxing candidates. It also gave the starting volume.", "unused_percentage": "Where the design's additive is \"none\", nothing is added, and the percentage beside it has no effect.", "run_times": ["search of arrangements with the learned potential PET-MAD (26 atoms): 79 s on 16 vCPUs (AMD EPYC).", "r²SCAN relaxation of the cell, 2 runs (26 atoms): 2,166 to 2,173 s each on 16 vCPUs (Intel Xeon).", "r²SCAN bands in the DFT code (26 atoms): 255 s on 16 vCPUs (Intel Xeon)."]}